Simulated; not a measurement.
{"formula": "Ti2Fe", "space_group": "I4/mmm", "property": "magnetic ground state among collinear orders", "method": {"name": "r²SCAN", "program": "dft", "known_error": "On metals of V to Ni other than oxides and halides in our tests, it told rightly whether a magnet has a net moment or is an antiferromagnet in 82 of 96, made strong magnets' net moments 14% too large on average, and gave moments to 13 of 22 that have no magnetic order. Its competing phases and elements may have used any of our builds. Put on one zero, their energies agreed within 0.13 meV per atom in nine of ten, but about one magnetic run in fifty ended in another state."}, "notes": ["The moments are spins alone, and a site's is that within a sphere whose radius is about 0.4 of its atom's shortest bond.", "r²SCAN puts the magnetic metals Cr, Fe and Co too low in energy beside many of their compounds, so one that has been made can seem unstable, most of all where that element is among its competing phases.", "Plain r²SCAN's moments in the antiferromagnetic metals that we tested were about right where the measured ones are large, but 1 to 2 μB too high where those are about 2 μB or less. Plain r²SCAN also gives moments, small or large, to many metals that have no magnetic order."], "caution": "Some of these results are doubtful; see the notes after them.", "values": {"magnetic_order": "antiferromagnetic", "kind_of_order_is_decided_in_this_method": false, "net_moment_μB_per_formula_unit": 0.0, "site_moments_μB": {"Ti": [0.4, -0.4], "Fe": [1.3, -1.3]}, "list_of_orders": [{"order": "parallel spins (0.7 μB on Fe)", "energy_meV_per_magnetic_atom": 0}, {"order": "the ground state's order (spins opposed in none of the Fe–Fe pairs at 2.98 Å and all at 5.22 Å)", "energy_meV_per_magnetic_atom": 2.3}, {"order": "spins opposed in half of the Fe–Fe pairs at 2.98 Å and half at 5.22 Å (0.7 μB on Fe)", "energy_meV_per_magnetic_atom": 3.9}, {"order": "spins opposed in half of the Fe–Fe pairs at 2.98 Å and 1/4 at 5.22 Å (0.5 μB on Fe)", "energy_meV_per_magnetic_atom": 9.6}]}, "structure": {"cell": {"a": 3.016, "c": 9.519}, "sites": [["Ti", "4e", 0, 0, 0.3493], ["Fe", "2a", 0, 0, 0]], "relaxed_in": "r²SCAN", "starting_structure": "a calculated one from the Open Quantum Materials Database"}, "ground_state": {"method": "r²SCAN", "program": "dft", "energy_above_hull_meV_per_atom": 65}, "notes_on_the_results": {"notes": ["By their coarse meshes of k-points, the list's energies can be several meV off.", "Another structure of this formula, one from OQMD in space group Cmcm, lies 30 meV per atom below the crystal.", "The magnetic order is undecided, since the lowest states are too close to rank with confidence. One of them has a net moment of 0.4 μB per formula unit, and the values are for another. Spins are parallel out to 4.27 Å, and opposed in all of the Fe–Fe pairs at 5.22 Å and in none at 6.03 Å. The spins form alternating (001) layers, 4.8 Å apart.", "This is the lowest state found from 12 collinear starts. The list's distances and energies, per Fe, are from rougher runs with fewer k-points, on the structure relaxed from parallel spins. With the two compared states relaxed and with the full k-points, this state lies 2.3 meV per Fe below parallel spins. The list leaves out further states, from +11.6 up."]}}